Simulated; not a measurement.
{"formula": "C15H17Cl2NO2", "space_group": "P-1", "property": "relaxed structure and formation energy", "method": {"name": "r²SCAN+rVV10", "program": "dft", "known_error": "On molecular and organic crystals with hydrogen in our tests, none with a Hubbard U, it put 14 formation energies 0.1 eV per atom below their measured enthalpies, and made volumes 5% too small, on average. Its competing phases and elements may have used any of our builds. Put on one zero, their energies agreed within 0.13 meV per atom in nine of ten, but about one magnetic run in fifty ended in another state."}, "notes": ["The hull is built from a list of measured and predicted phases of these elements, in the same method. Most of those were relaxed by a learned potential and then loosely by DFT, which in a few left the potential's cell as it was.", "The formation energy leaves out zero-point energy, which matters with so much hydrogen.", "The cohesive energy is relative to free atoms, and not to free molecules.", "An organic compound can lie far above the hull and still keep, since its bonds change only over high barriers.", "The groups are judged by their atoms' distances, and leave out bonds to metals.", "A label such as C1 counts that element's sites, in the structure's order.", "The formation energy is relative to graphite, H₂ molecules, O₂ molecules, N₂ molecules and Cl₂ molecules.", "Our list of phases has no other structure of this formula, so none was compared.", "In a crystal of molecules, the gap in r²SCAN+rVV10 was typically 35 to 45% narrower than by G₀W₀ in our tests."], "structure": {"cell": {"a": 8.406, "b": 9.664, "c": 9.773, "alpha": 89.15, "beta": 112.7, "gamma": 104.58}, "sites": [["C", "2i", -0.0088, 0.0661, 0.1793], ["C", "2i", 0.0298, 0.6885, 0.843], ["C", "2i", 0.0516, 0.8044, 0.4537], ["C", "2i", 0.1041, 0.8321, 0.8365], ["C", "2i", 0.1465, 0.3556, 0.1692], ["C", "2i", 0.1655, 0.1129, 0.1881], ["C", "2i", 0.2026, 0.3258, 0.7681], ["C", "2i", 0.2276, 0.4693, 0.6964], ["C", "2i", 0.2248, 0.5122, 0.1718], ["C", "2i", 0.2561, 0.2697, 0.5666], ["C", "2i", 0.2459, 0.2564, 0.1845], ["C", "2i", 0.2686, 0.4327, 0.5622], ["C", "2i", 0.3773, 0.3027, 0.8819], ["C", "2i", 0.4359, 0.2399, 0.6572], ["C", "2i", 0.4829, 0.6933, 0.182], ["H", "2i", 0.0671, 0.0448, 0.8097], ["H", "2i", 0.0787, 0.7109, 0.5155], ["H", "2i", 0.1048, 0.6099, 0.8556], ["H", "2i", 0.0954, 0.897, 0.5348], ["H", "2i", 0.1054, 0.3146, 0.819], ["H", "2i", 0.1029, 0.5013, 0.658], ["H", "2i", 0.1324, 0.8251, 0.3874], ["H", "2i", 0.1699, 0.4535, 0.4582], ["H", "2i", 0.1999, 0.2133, 0.4555], ["H", "2i", 0.3319, 0.5566, 0.7742], ["H", "2i", 0.3476, 0.1967, 0.9216], ["H", "2i", 0.3834, 0.2902, 0.1957], ["H", "2i", 0.3998, 0.4953, 0.5696], ["H", "2i", 0.3823, 0.7453, 0.1124], ["H", "2i", 0.4344, 0.3817, 0.9785], ["H", "2i", 0.4134, 0.1236, 0.6598], ["H", "2i", 0.4685, 0.7232, 0.3948], ["O", "2i", 0.1478, 0.6023, 0.1741], ["O", "2i", 0.3893, 0.5412, 0.173], ["N", "2i", 0.1359, 0.214, 0.6435], ["Cl", "2i", 0.2881, -0.0116, 0.2095], ["Cl", "2i", 0.3216, 0.8865, 0.8472]], "relaxed_in": "r²SCAN+rVV10", "before_relaxation": {"source": "a measured one from the Crystallography Open Database", "space_group": "P-1", "cell": {"a": 8.48, "b": 9.84, "c": 10.158, "alpha": 90.04, "beta": 111.77, "gamma": 105.07}, "sites": [["C", "2i", 0.0003, 0.0778, 0.1791], ["C", "2i", 0.019, 0.6835, 0.8449], ["C", "2i", 0.0576, 0.8083, 0.4523], ["C", "2i", 0.0938, 0.8251, 0.8398], ["C", "2i", 0.1567, 0.3607, 0.1721], ["C", "2i", 0.1743, 0.1239, 0.1932], ["C", "2i", 0.194, 0.3237, 0.7596], ["C", "2i", 0.2219, 0.463, 0.6908], ["C", "2i", 0.2349, 0.5163, 0.1739], ["C", "2i", 0.25, 0.2645, 0.5707], ["C", "2i", 0.254, 0.265, 0.1899], ["C", "2i", 0.2619, 0.4219, 0.5635], ["C", "2i", 0.3629, 0.3055, 0.8691], ["C", "2i", 0.4251, 0.2375, 0.6586], ["C", "2i", 0.4975, 0.6952, 0.1896], ["H", "2i", 0.058, 0.032, 0.82], ["H", "2i", 0.065, 0.707, 0.496], ["H", "2i", 0.087, 0.625, 0.852], ["H", "2i", 0.103, 0.884, 0.529], ["H", "2i", 0.108, 0.317, 0.809], ["H", "2i", 0.112, 0.497, 0.644], ["H", "2i", 0.131, 0.814, 0.405], ["H", "2i", 0.17, 0.443, 0.476], ["H", "2i", 0.218, 0.228, 0.476], ["H", "2i", 0.318, 0.536, 0.765], ["H", "2i", 0.335, 0.223, 0.901], ["H", "2i", 0.367, 0.287, 0.205], ["H", "2i", 0.371, 0.464, 0.574], ["H", "2i", 0.414, 0.743, 0.137], ["H", "2i", 0.417, 0.378, 0.964], ["H", "2i", 0.418, 0.146, 0.663], ["H", "2i", 0.495, 0.735, 0.393], ["O", "2i", 0.1582, 0.603, 0.1714], ["O", "2i", 0.4011, 0.544, 0.1813], ["N", "2i", 0.1279, 0.2108, 0.6427], ["Cl", "2i", 0.2957, 0.0033, 0.2156], ["Cl", "2i", 0.3122, 0.8797, 0.855]]}}, "values": {"formation_energy_eV_per_atom": -0.187, "energy_above_hull_meV_per_atom": 217, "cohesive_energy_eV_per_atom": 4.74, "band_gap_eV": 2.45, "gap_is_direct": false, "least_direct_gap_eV": 2.47, "density_g_per_cm3": 1.48, "volume_Å3_per_atom": 9.54, "magnetic_order": "none", "covalent_groups_of_non_metals_per_formula_unit": {"C15H17Cl2NO2": 1}, "dimensions_of_bonding": 0, "is_polar": false, "nearest_neighbours_Å": {"C–H": 1.08, "C–O": 1.21, "C–C": 1.38, "C–N": 1.46, "C–Cl": 1.73}, "neighbours": {"C1, C2 and C11": "1 H at 1.08 Å and 2 C at 1.38 to 1.39 Å (C–C–C 118 to 119°)", "C3": "3 H (2 at 1.09 and 1 at 1.10 Å) and 1 N at 1.46 Å", "C4 and C6": "2 C at 1.38 to 1.39 Å (122° apart) and 1 Cl at 1.73 Å", "C5": "3 C (2 at 1.39 and 1 at 1.49 Å)", "C7 and C10": "1 H at 1.09 Å, 1 N at 1.47 Å and 2 C at 1.53 to 1.55 Å", "C8, C12, C13 and C14": "2 H at 1.09 Å (107° apart) and 2 C at 1.52 to 1.55 Å (C–C–C 104 to 113°)", "C9": "2 O at 1.21 and 1.34 Å (124° apart) and 1 C at 1.49 Å", "C15": "1 H at 1.09 Å, 1 O at 1.47 Å and 2 C at 1.52 and 1.53 Å", "H1, H2, H3, H4, H5, H6, H7, H8, H9, H10, H11, H12, H13, H14, H15, H16 and H17": "1 C at 1.08 to 1.10 Å", "O1": "1 C at 1.21 Å", "O2": "2 C at 1.34 and 1.47 Å (117° apart)", "N": "3 C (1 at 1.46 and 2 at 1.47 Å)", "Cl1 and Cl2": "1 C at 1.73 Å"}, "lowest_mixture_of_other_formulas": [{"formula": "C", "share_of_atoms": 0.351}, {"formula": "CH4", "space_group": "I-43m", "share_of_atoms": 0.27, "formation_energy_eV_per_atom": -0.258, "structure_is_from": "the Materials Project"}, {"formula": "NH4Cl", "space_group": "P-43m", "share_of_atoms": 0.162, "formation_energy_eV_per_atom": -0.706, "structure_is_from": "the Materials Project"}, {"formula": "(H3O)Cl·2H2O", "space_group": "Cc", "share_of_atoms": 0.149, "formation_energy_eV_per_atom": -1.036, "structure_is_from": "the Materials Project"}, {"formula": "(H3O)Cl", "space_group": "R3m", "share_of_atoms": 0.068, "formation_energy_eV_per_atom": -0.969, "structure_is_from": "the Materials Project"}], "energy_above_that_mixture_meV_per_atom": 217}, "measured": ["Measured at 295 K: a = 8.480 Å, b = 9.840 Å, c = 10.158 Å, α = 90.04°, β = 111.77° and γ = 105.07° (Dalpiaz et al., Acta Crystallographica B, 1996; COD 2101533). The relaxed volume is 6.6% smaller. In the measured cell, the relaxed fractional coordinates put every atom but H within 0.15 Å of its measured place, and every H within 0.36 Å. A measured place of H is often rough, above all where it was found with X-rays, which hardly see H and put it too near the atom that it is bonded to."], "notes_on_the_results": {"notes": ["DFT reaches this structure both by itself and after a learned potential has taken the relaxation's first steps. No distortion of lower symmetry was looked for, except any that an order of spins or orbitals brings, so the crystal may be unstable against one.", "Its volume ends 7% smaller than in the measured structure from which it began. The calculation leaves out thermal and zero-point expansion.", "The strongest bonds, judged by their lengths, form separate C₁₅H₁₇O₂NCl₂ groups, and the shortest contact between those is H–H at 2.20 Å. Between atoms other than H it is C–O at 3.16 Å.", "No moments survive from a start with parallel spins.", "The band gap is indirect, from Γ to the zone-boundary point k = (0.5, 0, 0). The least direct gap lies at the zone-boundary point k = (0.5, 0, 0). Here k is in the reciprocal axes of the conventional cell."]}, "run_times": {"relaxation_and_ground_state": ["The learned potential PET-MAD, first guess at the structure, which DFT may not use (74 atoms): 60 s on 4 vCPUs (AMD EPYC).", "r²SCAN+rVV10 single point, 2 runs (74 atoms, 12 k-points, spin-polarised): 11 to 14 s each on 16 vCPUs (AMD EPYC).", "r²SCAN+rVV10 relaxation, 4 runs (74 atoms): from 10 s (18 k-points, 2 steps) to 33 s (60 k-points, 2 steps) on 16 vCPUs, summing to 88 s.", "r²SCAN+rVV10 single point with band energies, 2 runs (74 atoms, 18 k-points): 13 s (bands at 44 k-points) and 18 s (bands at 69 k-points) on 16 vCPUs (AMD EPYC).", "Together these used 42 vCPU-minutes."]}}